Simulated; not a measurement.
{"property": "how strain changes a point defect's energies", "host": "fcc Rh", "formula": "Rh", "defect": "Cr on a site of Rh", "symbol": "Cr_Rh", "method": "Plane-wave PAW DFT, in a supercell of 108 sites with 6×6×6 k-points, Methfessel–Paxton smearing of 0.2 eV and the defect's own symmetry, at 0 K and without vibrations, dispersion or spin–orbit coupling. It started on that site and was rattled and relaxed, and no other site was searched. PBEsol relaxed the atoms to 0.005 eV/Å without strain, and to 0.01 at each strain of the series. r²SCAN and RPBE each moved the atoms again, without strain. Each method has its own lattice and elastic constants, and its cutoff's middle is 390 eV in PBEsol, 570 eV in r²SCAN and 390 eV in RPBE. Each relaxed cell was searched for lower electronic states of that symmetry. A strained one starts from the unstrained structure and magnetic order, so another form may come lower under strain. Dipoles come from the stress less the perfect supercell's, averaged over the defect's own symmetry.", "known_error": "On about 4×4×4 k-points the main method (PBEsol, or RPBE in Fe, Co and Ni) missed 63 measured volumes of solutes and vacancies in elemental metals by just over 25% of their mean size on average, with every clear sign right, which narrowly fails a mark that was set beforehand. It was worst in iron and for both vacancies that were checked, whose contractions came out about twice the measured ones. No compound was checked. The series' departures from straight lines depend on the k-mesh, and are unsure.", "definitions": "Strain and stress are positive in tension. The conventional cell's a lies along x and its b in the plane of x and y, and tensors are listed as xx, yy, zz, yz, xz and xy. The elastic dipole is minus the formation energy's slope in the strain, with the atoms' chemical potentials fixed. The relaxation volume is that energy's slope in the pressure, where 1 Å³ is 6.24 meV/GPa. It's the crystal's change of volume at a fixed number of sites. An atom's listed neighbours are only its nearest, and may leave out bonds that are over about a tenth longer. Under biaxial strain the crystal is a film on the named plane with a free face, and under uniaxial stress a bar along the named direction with free sides, both by linear elasticity.", "notes": ["At a volume change of -1.5% in PBEsol, the defect may have changed its form, as its spin moved.", "At a biaxial strain of -2% in PBEsol, the defect may have changed its form, as its spin moved.", "At a biaxial strain of -1% in PBEsol, the defect may have changed its form, as its spin moved.", "At a biaxial strain of +2% in PBEsol, the defect may have changed its form, as its spin moved."], "host_crystal": {"space_group": "Fm-3m", "a_b_c_Å": {"PBEsol": [3.78, 3.78, 3.78], "r²SCAN": [3.8, 3.8, 3.8], "RPBE": [3.853, 3.853, 3.853]}, "volume_per_atom_Å3": {"PBEsol": 13.5, "r²SCAN": 13.72, "RPBE": 14.3}, "bulk_modulus_GPa": {"PBEsol": 296, "r²SCAN": 282, "RPBE": 239}, "elastic_constants_in_PBEsol_GPa": {"C11": 473, "C12": 208, "C44": 214}}, "structure_in_PBEsol": {"point_group_within_0.04_Å": "m-3m", "in_words": "One Cr has 12 Rh at 2.63 Å, and lies on a site of Rh, which in the perfect crystal has 12 neighbours at a mean 2.67 Å. The largest moments, in μB, are 0.71 on Cr.", "nearest_atoms_Å": ["Cr 0.00 0.00 0.00", "Rh 1.86 1.86 0.00", "Rh 1.86 0.00 1.86", "Rh 1.86 0.00 -1.86", "Rh -1.86 1.86 0.00", "Rh -1.86 -1.86 0.00", "Rh 0.00 -1.86 -1.86", "Rh -1.86 0.00 1.86", "Rh 0.00 1.86 1.86", "Rh 0.00 -1.86 1.86", "Rh 1.86 -1.86 0.00", "Rh -1.86 0.00 -1.86", "Rh 0.00 1.86 -1.86"]}, "change_in_the_cell's_moment_μB": {"PBEsol": 0.3, "r²SCAN": 0.5, "RPBE": 0.7}, "guest's_moment_μB": {"PBEsol": 0.7, "r²SCAN": 2.5, "RPBE": 1.8}, "Bader_charges_and_volumes_in_PBEsol": "Cr +0.90 e and 9.5 Å³", "elastic_dipole_eV": {"PBEsol": [-3.7, -3.7, -3.7, 0.0, 0.0, 0.0], "r²SCAN": [-1.2, -1.2, -1.2, 0.0, 0.0, 0.0], "RPBE": [-2.2, -2.2, -2.2, 0.0, 0.0, 0.0]}, "relaxation_volume_Å3": {"PBEsol": -2.0, "r²SCAN": -0.7, "RPBE": -1.5}, "slopes_of_the_formation_energy": {"meV_per_%_of_biaxial_strain": {"(1 1 1)": {"PBEsol": 55, "r²SCAN": 18, "RPBE": 33}}, "meV_per_%_of_strain_under_uniaxial_stress": {"[1 0 0]": {"PBEsol": 14, "r²SCAN": 5, "RPBE": 9}}}, "agreement_of_the_methods": "Each of the defect's volumes and slopes has 3 methods. Of the 3 that aren't close to zero, they agree on every sign, and their range is a median 68% of the largest size.", "series_in_PBEsol": {"hydrostatic_pressure": {"volume_change_%": [-1.5, 0.0, 1.5], "pressure_GPa": [4.63, 0.0, -4.26], "defect": {"change_in_formation_energy_meV": [-59, 0, 53], "mean_distance_from_Cr_to_its_12_nearest_Rh_Å": [2.622, 2.635, 2.649]}}, "biaxial_strain_on_(1 1 1)": {"strain_%": [-2.0, -1.0, 0.0, 1.0, 2.0], "stress_GPa": [-14.8, -6.96, 0.0, 6.14, 11.53], "volume_change_per_unit_strain": 1.47, "defect": {"change_in_formation_energy_meV": [-130, -60, 0, 50, 90], "mean_distance_from_Cr_to_its_12_nearest_Rh_Å": [2.609, 2.622, 2.635, 2.649, 2.662]}}, "uniaxial_stress_along_[1 0 0]": {"strain_%": [-1.0, 0.0, 1.0], "stress_GPa": [-3.49, 0.0, 3.43], "volume_change_per_unit_strain": 0.39, "defect": {"change_in_formation_energy_meV": [-16, 0, 13], "mean_distance_from_Cr_to_its_12_nearest_Rh_Å": [2.632, 2.635, 2.639]}}}, "run_times": ["PBEsol relaxation, in the DFT code (108 atoms): 92 s on 32 vCPUs (AMD EPYC).", "PBEsol relaxation and search for lower states of the perfect supercell, in the DFT code (108 atoms): 90 s on 32 vCPUs (AMD EPYC).", "PBEsol relaxation and search for lower states, in the DFT code (108 atoms): 384 s on 32 vCPUs (AMD EPYC).", "PBEsol relaxations and searches for lower states under strain of the perfect supercell, in the DFT code, 3 runs (108 atoms): 235 to 547 s each on 32 vCPUs (AMD EPYC).", "PBEsol relaxations and searches for lower states under strain, in the DFT code, 3 runs (108 atoms): 484 to 2,339 s each on 32 vCPUs (AMD EPYC).", "r²SCAN relaxation and search for lower states of the perfect supercell, in the DFT code (108 atoms): 210 s on 32 vCPUs (AMD EPYC).", "r²SCAN relaxation and search for lower states, in the DFT code (108 atoms): 343 s on 32 vCPUs (AMD EPYC).", "RPBE relaxation and search for lower states of the perfect supercell, in the DFT code (108 atoms): 82 s on 32 vCPUs (AMD EPYC).", "RPBE relaxation and search for lower states, in the DFT code (108 atoms): 270 s on 32 vCPUs (AMD EPYC)."]}